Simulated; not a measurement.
{"film": "amorphous La₂O₃", "guest": "V", "method": "Plane-wave PAW DFT in our DFT code, at Γ, in fixed periodic cells with one added atom of the guest. Many starts were proposed by a learned potential, and r²SCAN found every structure here, with a cutoff of 330 eV, coarse grids and a held total spin. Energies are single points at those structures, with a free spin and the program's search for lower electronic states, in r²SCAN, r²SCAN+rVV10 and PBEsol at 570 eV, and in HSE06 and DD-PBE0 at 510 eV. (The cutoffs are smooth, and the program's warnings quote their upper ends, 10% higher.) Another method may prefer another site, spin or path than r²SCAN's. DD-PBE0 is PBE0 with 1/ε∞ of exact exchange, here 0.24. A full shell with a wide gap was tested for a magnetic state only in r²SCAN. There is no spin–orbit coupling, and no thermal or zero-point term. A cell's highest filled and lowest empty Kohn–Sham levels are given where they lie at the guest, shifted for its images, which can put them outside the gap.", "cells": "The film is modelled by 6 periodic cells, with no surface, which were chosen from 9 for a low energy and a wide gap. First the learned potential PET-MAD-S 1.6 quenched them from the melt at a median rate of about 400 K/ps, with springs to keep hot anions from pairing. r²SCAN, in an earlier build of our DFT code, then aged each by keeping whichever of over 100 local disturbances lowered it, and r²SCAN+rVV10 relaxed it to zero stress. This record uses 1 of them. Cell 2 is left out, as its film partly crystallised during the searches. Cell 3 is left out, as its film partly crystallised during the searches.", "check_against_measurements": "We found no measured energy of solution or charge level to check these against. Ten ions' bonds in silica, two silicate glasses and As₂Se₃ were a mean of 3.7% from those in X-ray absorption, and mostly too long, which missed our mark of 3%. The measured ions have compensating charges nearby, which these lack, and six are in a glass of another composition.", "known_errors": "Cells scatter by a median 0.14 eV, and in 10 trials another seed's first search moved the stablest energy by a mean of 0.15 eV (each about 6% of a typical one), and at worst by 0.65 eV. In cells four times as large, 9 energies at charge +1 moved by a mean of 0.02 eV (about 1%), 16 at +2 by 0.10 eV (2%), and 10 at higher charges by 0.25 eV (5%), and at worst by 0.53 eV. About a tenth of charged sites have a potential that is centred away from the guest, and can be further off. VASP's r²SCAN, at the same structures, differed from 21 energies of solution by a mean of 0.04 eV (1.5%). A search twice as hard found a site over 0.1 eV lower for 16 of 81 charges, and ended that much higher for 3. Real films have rarer and deeper sites, and other defects, than a few small cells do, and their density may differ.", "film_alone": {"atoms_in_a_cell": {"La": 42, "O": 63}, "density_g_per_cm3": 6.28, "r²SCAN_permittivity_at_Γ_as_a_median_of_three_cells": {"static": 26.45, "optical": 4.24}, "gap_at_Γ_eV": {"r²SCAN": 3.87, "r²SCAN+rVV10": 3.78, "PBEsol": 3.37, "HSE06": 4.91, "DD-PBE0": 5.56}}, "definitions": "An energy of solution is that of moving one atom from its own crystal (bcc V, relaxed in each semilocal method on a dense mesh), or from the vacuum, to the lowest site found in a cell. Any electrons go to or from the middle of that method's gap. A real contact sets another Fermi level, and each eV higher adds the charge × 1 eV, so a negative energy needn't mean that the metal dissolves. A charge is the whole cell's, and needn't be the guest's oxidation state. Its images are corrected by Kumagai and Oba's scheme. Charges from 0 to +5 were tried. A learned potential relaxed over 100 starts in a cell, in its voids and its bonds, and at each charge r²SCAN relaxed the lowest few and some others. In cell 2 r²SCAN also started from low sites found there for Zr, Ga and Al. In cell 3 r²SCAN also started from low sites found there for Ge and Bi. The guest replaces no atom, so a slow reaction with the film could end lower. A charge has values only if r²SCAN leaves no loose electron, hole or spin in the film in at least half of the cells, though the film's own bonds may take up or give a pair of electrons. A level under 0 or over the gap lies in a band. Two of the film's atoms count as bonded up to 0.33 Å over their covalent radii's sum, unless both are Si, Ge, B or P and they share two or more N, O or C neighbours. A bond is listed as broken or made only if their distance also changes by over 0.5 Å, and a metal's contacts with metals, Si or Ge aren't listed.", "stablest_charge_at_mid-gap": {"r²SCAN": "+4", "r²SCAN+rVV10": "+4", "PBEsol": "+5", "HSE06": "+4", "DD-PBE0": "+4"}, "its_mean_energy_of_solution_eV": {"from_its_crystal": {"r²SCAN": -2.01, "r²SCAN+rVV10": -2.24, "PBEsol": -1.8}, "from_the_free_atom": {"r²SCAN": -6.66, "r²SCAN+rVV10": -7.15, "PBEsol": -7.78, "HSE06": -6.75, "DD-PBE0": -6.81}}, "references'_moments_μB": {"the_free_atom": 5.0}, "mean_charge_levels_over_the_valence_edge_eV": {"r²SCAN": {"+5/+4": 1.76, "+4/+3": 2.42, "+3/+2": 2.66, "+2/+1": 2.79}, "r²SCAN+rVV10": {"+5/+4": 1.75, "+4/+3": 2.41, "+3/+2": 2.64, "+2/+1": 2.76}, "PBEsol": {"+5/+4": 1.88, "+4/+2": 2.2, "+2/+1": 2.58}, "HSE06": {"+5/+4": 2.11, "+4/+3": 2.85, "+3/+1": 3.44}, "DD-PBE0": {"+5/+4": 2.44, "+4/+3": 3.21, "+3/+2": 3.75, "+2/+1": 3.78}}, "methods_agree_on": {"the_stablest_charge": false, "the_sign_from_its_crystal": true, "the_sign_from_the_free_atom": true}, "by_charge": {"+1": {"mean_from_its_crystal_eV": {"r²SCAN": 0.05, "r²SCAN+rVV10": -0.11, "PBEsol": 0.33}, "mean_from_the_free_atom_eV": {"r²SCAN": -4.6, "r²SCAN+rVV10": -5.02, "PBEsol": -5.65, "HSE06": -4.37, "DD-PBE0": -4.4}, "r²SCAN_lowest_sites": {"cell 1": {"from_its_crystal_eV": 0.05, "charge_correction_in_that_eV": 0.08, "film's_bonds_changed": {"broken": {"La–O": 3}, "made": {"La–O": 1}}, "neighbours_Å": "O 1.82, O 1.88, O 1.91", "guest's_Bader_charge_e": 0.95, "cell's_moment_μB": 2.0, "guest's_Hirshfeld_moment_μB": 1.83, "atoms_within_3.6_Å_of_the_guest_xyz": "O 1.22 -1.20 0.63; O -1.83 -0.29 0.35; O 0.73 1.13 -1.36; La -1.39 2.71 -0.64; La 2.07 0.22 2.53; La -0.32 0.19 -3.35; La 2.96 -1.05 -1.24; La -2.12 0.72 2.54; O 1.25 -1.55 -2.82"}}}, "+2": {"mean_from_its_crystal_eV": {"r²SCAN": -0.8, "r²SCAN+rVV10": -0.97, "PBEsol": -0.57}, "mean_from_the_free_atom_eV": {"r²SCAN": -5.45, "r²SCAN+rVV10": -5.89, "PBEsol": -6.55, "HSE06": -5.36, "DD-PBE0": -5.4}, "r²SCAN_lowest_sites": {"cell 1": {"from_its_crystal_eV": -0.8, "charge_correction_in_that_eV": 0.37, "film's_bonds_changed": {"broken": {"La–O": 11}, "made": {"La–O": 7}}, "neighbours_Å": "O 1.76, O 1.81, O 1.82, La 3.51", "guest's_Bader_charge_e": 1.26, "cell's_moment_μB": 1.0, "guest's_Hirshfeld_moment_μB": 0.81, "highest_filled_level": {"over_the_film's_valence_edge_eV": 1.78, "share_on_the_guest": 0.73}, "lowest_empty_level": {"over_the_film's_valence_edge_eV": 3.28, "share_on_the_guest": 0.63}, "atoms_within_3.6_Å_of_the_guest_xyz": "O 1.64 0.64 0.07; O 0.02 -1.80 -0.12; O -1.73 0.49 0.28; La 2.18 0.71 2.44; La -2.20 -2.54 0.79; La -1.78 2.94 -0.71; La -2.15 0.95 2.60; La -0.12 0.60 -3.46; O -1.66 -1.31 -2.85; O 1.43 -1.37 -2.96; O 0.38 3.58 0.03"}}}, "+3": {"mean_from_its_crystal_eV": {"r²SCAN+rVV10": -1.72, "PBEsol": -1.03}, "mean_from_the_free_atom_eV": {"r²SCAN": -6.18, "r²SCAN+rVV10": -6.63, "PBEsol": -7.0, "HSE06": -6.35, "DD-PBE0": -6.38}, "r²SCAN_lowest_sites": {"cell 1": {"charge_correction_in_that_eV": 0.61, "film's_bonds_changed": {"broken": {"La–O": 3}, "made": {"La–O": 1}}, "neighbours_Å": "O 1.80, O 1.87, O 1.91, O 1.97", "guest's_Bader_charge_e": 1.76, "cell's_moment_μB": 2.0, "guest's_Hirshfeld_moment_μB": 1.63, "highest_filled_level": {"over_the_film's_valence_edge_eV": 1.73, "share_on_the_guest": 0.7}, "lowest_empty_level": {"over_the_film's_valence_edge_eV": 3.07, "share_on_the_guest": 0.34}, "atoms_within_3.6_Å_of_the_guest_xyz": "O 0.99 -1.40 0.53; O -1.83 -0.30 0.25; O 0.78 0.78 -1.55; O 0.28 1.74 0.88; La -1.66 2.52 -0.73; La 1.96 0.02 2.50; La 2.79 -1.22 -1.37; La -0.47 -0.10 -3.41; La -2.33 0.48 2.49; La 2.39 2.39 -0.71; O 3.44 0.43 0.19"}}}, "+4": {"mean_from_its_crystal_eV": {"r²SCAN": -2.01, "r²SCAN+rVV10": -2.24, "PBEsol": -1.61}, "mean_from_the_free_atom_eV": {"r²SCAN": -6.66, "r²SCAN+rVV10": -7.15, "PBEsol": -7.58, "HSE06": -6.75, "DD-PBE0": -6.81}, "r²SCAN_lowest_sites": {"cell 1": {"from_its_crystal_eV": -2.01, "charge_correction_in_that_eV": 0.89, "film's_bonds_changed": {"broken": {"La–O": 26}, "made": {"La–O": 23}}, "neighbours_Å": "O 1.78, O 1.78, O 1.81, O 1.82", "guest's_Bader_charge_e": 2.03, "cell's_moment_μB": 1.0, "guest's_Hirshfeld_moment_μB": 0.86, "highest_filled_level": {"over_the_film's_valence_edge_eV": 1.54, "share_on_the_guest": 0.67}, "lowest_empty_level": {"over_the_film's_valence_edge_eV": 2.47, "share_on_the_guest": 0.66}, "atoms_within_3.6_Å_of_the_guest_xyz": "O -1.69 0.44 0.33; O 1.13 -0.66 1.21; O 1.09 1.15 -0.89; O -0.18 -1.24 -1.32; La 3.15 0.93 0.47; O -0.26 2.60 2.08; La 1.36 -3.11 0.08; La 1.80 -0.61 -2.82; O -1.00 -3.16 0.78; La -2.96 -1.83 -0.02"}}}, "+5": {"mean_from_its_crystal_eV": {"r²SCAN": -1.84, "r²SCAN+rVV10": -2.09, "PBEsol": -1.8}, "mean_from_the_free_atom_eV": {"r²SCAN": -6.49, "r²SCAN+rVV10": -7.0, "PBEsol": -7.78, "HSE06": -6.4, "DD-PBE0": -6.47}, "r²SCAN_lowest_sites": {"cell 1": {"from_its_crystal_eV": -1.84, "charge_correction_in_that_eV": 1.4, "film's_bonds_changed": {"broken": {"La–O": 27}, "made": {"La–O": 25}}, "neighbours_Å": "O 1.71, O 1.71, O 1.72, O 1.72", "guest's_Bader_charge_e": 2.22, "cell's_moment_μB": 0, "lowest_empty_level": {"over_the_film's_valence_edge_eV": 1.99, "share_on_the_guest": 0.66}, "atoms_within_3.6_Å_of_the_guest_xyz": "O 0.98 -0.61 1.26; O 0.95 1.18 -0.79; O -0.14 -1.22 -1.20; O -1.60 0.50 0.39; O -1.01 -3.10 0.83; La 3.16 1.14 0.49; La 1.86 -0.55 -2.79; La 1.37 -3.12 0.15; O -0.23 2.70 2.15; La -3.00 -1.81 0.03"}}}}, "charges_with_no_value": {"0": "In r²SCAN an electron lies in the film, away from the guest, in most or all of the cells."}, "run_times": ["the guest's starting places, by geometry alone: 7 s on 4 vCPUs (AMD EPYC 9755).", "relaxations with a learned potential, and not DFT, 12 runs (106 atoms): 4 to 15 s each on one shared H100.", "relaxations at each charge, in r²SCAN at the searches' cutoff, in our DFT code (106 atoms): 435 s on one H100.", "single points in r²SCAN, then r²SCAN+rVV10, then PBEsol, with the search for lower states, in our DFT code, 6 runs (105 to 106 atoms): 85 to 1,130 s each on 8 vCPUs (AMD EPYC, AMD EPYC 9755).", "single points in HSE06, then DD-PBE0, with the search for lower states, in our DFT code (105 atoms): 14 s on one H200.", "relaxations of the film with the guest taken out, in r²SCAN at the searches' cutoff, in our DFT code (105 atoms): 2,487 s on 4 vCPUs (AMD EPYC 9755).", "single points in r²SCAN, with the search for lower states, in our DFT code (105 atoms): 267 s on 8 vCPUs (AMD EPYC 9755).", "single points in HSE06, then DD-PBE0, with the search for lower states, in our DFT code, 5 runs (106 atoms): 17 to 55 s each on one H100.", "the free atom in r²SCAN, in our DFT code (1 atoms): 92 s on 8 vCPUs (AMD EPYC).", "the free atom in r²SCAN+rVV10, in our DFT code (1 atoms): 97 s on 8 vCPUs (AMD EPYC).", "the free atom in PBEsol, in our DFT code (1 atoms): 85 s on 8 vCPUs (AMD EPYC).", "the free atom in HSE06, in our DFT code (1 atoms): 114 s on 8 vCPUs (AMD EPYC).", "the free atom in DD-PBE0, in our DFT code (1 atoms): 175 s on 8 vCPUs (AMD EPYC 9755).", "the guest's own crystal, relaxed in r²SCAN, in our DFT code (1 atoms): 15 s on 8 vCPUs (AMD EPYC).", "the guest's own crystal, relaxed in r²SCAN+rVV10, in our DFT code (1 atoms): 14 s on 8 vCPUs (AMD EPYC).", "the guest's own crystal, relaxed in PBEsol, in our DFT code (1 atoms): 9 s on 8 vCPUs (AMD EPYC)."]}